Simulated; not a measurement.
{"formula": "AgNbO3", "space_group": "Pbcm", "property": "relaxed structure and ground state", "method": {"name": "LAK", "program": "VASP 6.6.1", "in_general": "The crystal is relaxed with density functional theory in VASP, a plane-wave PAW code, using LAK, a meta-GGA functional, with spin. DFT starts from a learned potential's guess (PET-MAD or PET-OMat) where that lies near the starting structure, and from the starting structure too where the guess goes far. A few collinear magnetic orders are tried wherever a moment survives, and the relaxation keeps the starting symmetry unless such an order lowers it. All this is at 0 K, for perfectly ordered crystals, without zero-point energy, spin–orbit coupling, a Hubbard U or long-range dispersion forces. VASP gives the energies, forces and stresses, and our own optimiser moves the atoms and the cell, with the stress corrected for the finite cutoff."}, "values": {"volume_Å3_per_atom": 12.78, "density_g_per_cm3": 6.46, "formation_energy_eV_per_atom": -2.206, "band_gap_eV": 2.61, "least_direct_gap_eV": 2.65, "magnetic_order": "none"}, "structure": {"cell": {"a": 5.679, "b": 5.751, "c": 15.654}, "sites": [["Ag", "4c", 0.2384, 0.25, 0], ["Ag", "4d", 0.2368, 0.2134, 0.25], ["Nb", "8e", 0.2581, 0.7095, 0.1251], ["O", "4c", 0.8036, 0.25, 0], ["O", "4d", 0.2994, 0.7721, 0.25], ["O", "8e", 0.0423, 0.03, 0.6388], ["O", "8e", 0.4658, 0.0397, 0.1113]], "relaxed_in": "LAK", "starting_structure": "a measured one from the Crystallography Open Database", "before_relaxation": {"space_group": "Pbcm", "cell": {"a": 5.546, "b": 5.603, "c": 15.636}, "sites": [["Ag", "4c", 0.2445, 0.25, 0], ["Ag", "4d", 0.2423, 0.2274, 0.25], ["Nb", "8e", 0.2548, 0.7234, 0.125], ["O", "4c", 0.8043, 0.25, 0], ["O", "4d", 0.3022, 0.7664, 0.25], ["O", "8e", 0.0334, 0.0273, 0.6387], ["O", "8e", 0.4662, 0.0364, 0.1113]]}}, "measured": ["Measured at 292 K: a = 5.546 Å, b = 5.603 Å and c = 15.636 Å (Fábry et al., Acta Crystallographica C, 2000; COD 1100916). The relaxed volume is 5.2% larger. In the measured cell, the relaxed fractional coordinates put every atom within 0.09 Å of its measured place."], "notes_on_the_results": {"notes": ["Relaxed AgNbO₃: space group Pbcm, 40 atoms in the primitive cell, 12.78 Å³ per atom, 6.46 g/cm³", "Neighbours: Ag1 has 9 O at 2.47 to 2.94 Å [3 more O at 3.14 to 3.21 Å]. Ag2 has 8 O at 2.54 to 2.74 Å [1 more O at 3.06 Å]. Nb has 6 O (4 at 1.86 to 2.00 and 2 at 2.25 to 2.28 Å) [NbO₆ octahedron, uneven bonds, angles 81 to 100°]. O1 has 2 Nb at 2.00 Å (160° apart) and 3 Ag (1 at 2.47 and 2 at 2.89 Å). O2 has 2 Nb at 2.00 Å (155° apart) and 2 Ag at 2.56 and 2.66 Å. O3 and O4 have 2 Nb (1 at 1.86 and 1 at 2.25 to 2.28 Å) and 3 Ag at 2.48 to 2.94 Å. The shortest Ag–Nb distance is 3.29 Å, Nb–Nb 3.91 Å and Ag–Ag 3.92 Å.", "Formation energy: −2.206 eV per atom, from fcc Ag (space group Fm-3m), bcc Nb (space group Im-3m) and O₂ molecules.", "Magnetism: no moments survive from a start with parallel spins.", "Band gap (LAK): 2.61 eV, indirect, from a point near k = (0.4, 0.13, 0) to the zone-boundary point k = (0.5, 0.5, 0). The least direct gap is 2.65 eV, at a point near k = (0.48, 0.46, 0). Here k is in the reciprocal axes of the conventional cell."]}, "run_times": {"this_calculation": ["The learned potential PET-MAD, first guess at the structure, which DFT may not use (40 atoms): 9 s on 4 vCPUs (AMD EPYC).", "VASP, LAK single point (40 atoms, 12 k-points, spin-polarised, light settings): 30 min on 4 vCPUs (AMD EPYC).", "VASP, LAK single point (40 atoms, 36 k-points): 12 min on 16 vCPUs (Intel Xeon).", "The learned potential PET-OMat, finite-difference Hessian to precondition DFT's relaxation (40 atoms): 12 s on 4 vCPUs (AMD EPYC).", "VASP, LAK relaxation (40 atoms, 12 k-points, 6 steps): 20 min on 16 vCPUs (Intel Xeon).", "VASP, LAK single point with band energies (40 atoms, 18 k-points, bands at 152 k-points): 1.8 h on 16 vCPUs (Intel Xeon).", "Together these used 39 vCPU-hours."]}}